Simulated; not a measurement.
{"reaction": "Si3H8 + NH3 → SiH2(SiH3)(NH2) + SiH4", "what": "Exchange of SiH3 in trisilane with NH3, in the gas", "ligands": {"SiH3": "silyl", "NH2": "amido"}, "about": "Each species is calculated as one uncharged molecule in vacuum, in its lowest form found, whatever its form in a real solid, liquid or vapour. Molecules are chosen to fill series, and some have never been made.", "series": ["Exchange of X in SiH2X2 with NH3, in the gas", "Exchange of SiH3 in SiH2(SiH3)2 with a co-reactant, in the gas"], "method": {"program": "The DFT code, in Gaussian basis sets, with all electrons and scalar relativity (X2C).", "structures": "Shapes, conformers and spins were searched with the learned potential OrbMol-v2. The lowest few of each spin were then relaxed in PBE0-D3(BJ), which also gave the harmonic vibrations. That used x2c-TZVPPall on C and H, and the energies' basis on other atoms.", "energies": "Single points on those structures, each with a search for lower electronic states, in x2c-TZVPPall (quadruple zeta from K on) with added diffuse functions, and with no counterpoise correction. Open shells are unrestricted, and so is a singlet where that lowers it. Each species has the spin that is lowest in ωB97M-V, which is the main method. ωB97M(2) is a double hybrid.", "CCSD(T)": "On restricted Hartree–Fock orbitals, in x2c-TZVPPall, plus MP2's change on going to x2c-QZVPPall with added diffuse functions. Hf to Hg instead have cc-pwCVTZ-PP and cc-pwCVQZ-PP, with core potentials. The valence is correlated, with any shells just under it, and the rest is frozen. It isn't extrapolated to a complete basis.", "thermal_terms": "An ideal gas at 1 bar, of rigid rotors with PBE0-D3(BJ)'s unscaled harmonic vibrations. The entropy of modes under about 100 cm⁻¹ is damped by Grimme's formula. Only one conformer counts, so entropies and free energies of floppy molecules are rough. All the methods share these terms, and the spin–orbit shift.", "charges_and_bond_orders": "Intrinsic charges and spin populations come from the DFT code's own form of intrinsic atomic orbitals, and bond orders are Wiberg–Mayer indices in similar orbitals.", "spin_orbit_coupling": "Only degenerate radicals' first-order lowering is counted, from their PBE0 orbitals, or for a free atom from the DFT code's built-in PBE atom."}, "check_against_measurements": "This reaction counts as unchecked, as the check had too few cases like it. On 30 measured exchange enthalpies (nearly all the mean, per ligand, of replacing all of a centre's halides, methyls or hydrides with HF or water), ωB97M-V is off by a mean of 5 kJ/mol (11%), and passes the marks that were set beforehand.", "check_of_the_search": "Of 139 random reactions that were searched again, with 2.5 times the effort and other random starts, 0 of 263 species and 2 of 32 saddles came out over 4 kJ/mol lower. The largest fall in a barrier was 41 kJ/mol (13%). The reaction enthalpies moved by a mean of 0.1 kJ/mol (0.04%). That leaves out 1 whose repeat hadn't ended.", "products_less_reactants": {"enthalpy_at_298_K_kJ_per_mol": {"ωB97M-V": -38.7, "PBE0-D3(BJ)": -20.4, "r²SCAN-D4": -28.2, "ωB97M(2)": -38.5, "CCSD(T)": -35.2}, "agreement": "The 5 values agree on its sign. They span 18 kJ/mol, or 47% of ωB97M-V's.", "its_parts_kJ_per_mol": {"ωB97M-V electronic energy": -31.2, "spin–orbit shift": 0.0, "PBE0-D3(BJ) zero-point energy": -5.6, "heating to 298 K": -1.9}, "PBE0-D3(BJ)_entropy_at_298_K_J_per_mol_K": 0, "ωB97M-V_Gibbs_energy_at_1_bar_kJ_per_mol": {"298 K": -39, "500 K": -40, "700 K": -41}, "D3(BJ)_dispersion's_part_of_PBE0's_value_kJ_per_mol": 2.6}, "barrier": {"path": "One step, in the reactant's spin, in which one molecule of the co-reactant binds to the centre, and passes a hydrogen to the leaving ligand's donor atom. No other mechanism was searched, and one may be faster. Any complex of the two reactants isn't calculated here. Where a Lewis acid meets a base such as NH3 or H2O, the barrier from their complex can be higher by 100 kJ/mol or more.", "search": "It's the lowest found in 16 tries with the learned potential OrbMol-v2, refined in PBE0-D3(BJ). Only the potential's own saddle, which lies close by, was followed downhill to both sides.", "check_against_measurements": "This kind of step is unchecked, as the check had no such case. A check on 9 measured activation energies (of β-hydride elimination from alkyls of B, Al and Ga, and of the decay of SiH4, Si2H6 and GeH4) missed its marks, as only 5 gave a saddle in PBE0. With ωB97M-V added for such saddles, 9 of the same cases give one, and ωB97M-V is off by a mean of 10 kJ/mol (6.3%), and most on Si2H6, whose saddle lies under its products. Its changes between like molecules are 83% off, and too few are clear for a verdict.", "from_the_separate_reactants_to_the_saddle_without_tunnelling": {"enthalpy_at_298_K_kJ_per_mol": {"ωB97M-V": 147.8, "PBE0-D3(BJ)": 138.8, "r²SCAN-D4": 143.2, "ωB97M(2)": 156.2, "CCSD(T)": 159.8}, "agreement": "The 5 values agree on its sign. They span 21 kJ/mol, or 14% of ωB97M-V's.", "its_parts_kJ_per_mol": {"ωB97M-V electronic energy": 149.6, "spin–orbit shift": 0.0, "PBE0-D3(BJ) zero-point energy": 3.5, "heating to 298 K": -5.3}, "PBE0-D3(BJ)_entropy_at_298_K_J_per_mol_K": -146, "ωB97M-V_Gibbs_energy_at_1_bar_kJ_per_mol": {"298 K": 191, "500 K": 220, "700 K": 249}, "D3(BJ)_dispersion's_part_of_PBE0's_value_kJ_per_mol": -12.4}, "saddle_in_PBE0-D3(BJ)": {"imaginary_wavenumber_cm⁻¹": 159, "breaking": [{"bond": "N–H", "length_Å": 1.08, "order": 0.66}, {"bond": "Si–Si", "length_Å": 3.162, "order": 0.22}], "forming": [{"bond": "Si–H", "length_Å": 2.248, "order": 0.2}, {"bond": "Si–N", "length_Å": 1.879, "order": 0.62}], "moving_hydrogen's_intrinsic_charge_e": 0.28, "centre's_intrinsic_charge_e": 0.52, "atoms_Å": "Si 0.000 0.000 0.000; H -1.160 0.895 0.181; H -0.016 -0.964 1.154; Si 2.114 0.869 -0.373; H 2.053 2.267 -0.852; H 2.925 0.818 0.882; H 2.775 -0.025 -1.360; Si -0.116 1.548 -2.755; H -1.176 1.518 -3.829; H 1.120 1.926 -3.523; H -0.451 2.807 -2.002; N -0.442 -1.283 -1.299; H -0.342 -0.600 -2.130; H 0.199 -2.071 -1.348; H -1.393 -1.634 -1.230"}}, "rates": {"method": "Transition-state theory for this one path, with no tunnelling or recrossing, for a free precursor molecule in 100 Pa of the co-reactant. It's capped where the step or its reverse would outrun the collisions of hard spheres 5 Å across. Where the two bind by over about 90 kJ/mol, most of the precursor can be held as their complex, and reacts more slowly than this. It's the forward rate alone, in the high-pressure limit, so a small molecule at a reactor's pressure can be far slower, and a surface far faster. The rates aren't checked against measurements, and an error of 10 kJ/mol changes one 8-fold at 300 °C. The methods share their entropies, whose error can be tenfold too, and isn't in the spread.", "200 °C": {"log10_of_the_rate_per_s": {"ωB97M-V": -13.9, "PBE0-D3(BJ)": -12.9, "r²SCAN-D4": -13.4, "ωB97M(2)": -14.8, "CCSD(T)": -15.2}, "spread_across_methods_in_powers_of_ten": 2.3, "in_ωB97M-V": {"set_by": "the saddle", "ΔH_kJ_per_mol": 148, "log10_of_the_prefactor_of_exp(−ΔH/RT)_per_s": 2.4}}, "300 °C": {"log10_of_the_rate_per_s": {"ωB97M-V": -11.0, "PBE0-D3(BJ)": -10.1, "r²SCAN-D4": -10.5, "ωB97M(2)": -11.7, "CCSD(T)": -12.1}, "spread_across_methods_in_powers_of_ten": 1.9, "in_ωB97M-V": {"set_by": "the saddle", "ΔH_kJ_per_mol": 148, "log10_of_the_prefactor_of_exp(−ΔH/RT)_per_s": 2.5}}, "400 °C": {"log10_of_the_rate_per_s": {"ωB97M-V": -8.9, "PBE0-D3(BJ)": -8.2, "r²SCAN-D4": -8.5, "ωB97M(2)": -9.5, "CCSD(T)": -9.8}, "spread_across_methods_in_powers_of_ten": 1.6, "in_ωB97M-V": {"set_by": "the saddle", "ΔH_kJ_per_mol": 148, "log10_of_the_prefactor_of_exp(−ΔH/RT)_per_s": 2.6}}}, "species": [{"species": "Si3H8", "name": "trisilane", "formula": "H8Si3", "spin": "singlet", "starts_relaxed": {"by the learned potential": 16, "by DFT, until clearly higher": 1}, "in_PBE0-D3(BJ)": {"bonds_to_the_centre": [{"ligand": "H", "count": 2, "distances_Å": {"Si–H": 1.489}, "bond_order": 0.97, "relaxed_force_constant_N_per_m": 275, "ligand's_intrinsic_charge_e": -0.09}, {"ligand": "SiH3", "count": 2, "distances_Å": {"Si–Si": 2.338}, "bond_order": 1.0, "relaxed_force_constant_N_per_m": 167, "ligand's_intrinsic_charge_e": 0.01}], "angles_degrees": {"H–Si–H": [108], "H–Si–Si": [110], "Si–Si–Si": [110]}, "centre's_charge_e": {"intrinsic": 0.15}, "dipole_moment_D": 0.09, "highest_filled_level_eV": -8.02, "orbital_gap_eV": 7.62, "zero_point_energy_kJ_per_mol": 173.0, "entropy_at_298_K_J_per_mol_K": 343, "strongest_harmonic_infrared_bands_[cm⁻¹,km/mol]": [[705, 263], [865, 288], [878, 174], [941, 164], [2220, 412]], "atoms_Å": "Si 0.000 0.000 0.000; H -1.119 0.179 0.966; H 0.279 -1.458 -0.119; Si 1.903 1.103 0.793; H 1.623 2.557 0.923; H 2.318 0.576 2.120; H 3.026 0.922 -0.165; Si -0.622 0.854 -2.085; H -1.834 0.170 -2.609; H 0.488 0.667 -3.057; H -0.907 2.308 -1.968"}}, {"species": "NH3", "name": "ammonia", "formula": "H3N", "smiles": "N", "spin": "singlet"}, {"species": "SiH2(SiH3)(NH2)", "name": "amino(silyl)silane", "formula": "H7NSi2", "spin": "singlet", "starts_relaxed": {"by the learned potential": 24, "by DFT, until clearly higher": 2}, "in_PBE0-D3(BJ)": {"bonds_to_the_centre": [{"ligand": "H", "count": 2, "distances_Å": {"Si–H": 1.497}, "bond_order": 0.89, "relaxed_force_constant_N_per_m": 263, "ligand's_intrinsic_charge_e": -0.16}, {"ligand": "SiH3", "count": 1, "distances_Å": {"Si–Si": 2.34}, "bond_order": 0.98, "relaxed_force_constant_N_per_m": 169, "ligand's_intrinsic_charge_e": -0.03}, {"ligand": "NH2", "count": 1, "distances_Å": {"Si–N": 1.725}, "bond_order": 0.92, "relaxed_force_constant_N_per_m": 374, "ligand's_intrinsic_charge_e": -0.35}], "angles_degrees": {"H–Si–H": [106], "H–Si–N": [107, 115], "H–Si–Si": [108, 111], "N–Si–Si": [108]}, "centre's_charge_e": {"intrinsic": 0.67}, "dipole_moment_D": 1.35, "highest_filled_level_eV": -7.37, "orbital_gap_eV": 6.86, "zero_point_energy_kJ_per_mol": 176.7, "entropy_at_298_K_J_per_mol_K": 331, "strongest_harmonic_infrared_bands_[cm⁻¹,km/mol]": [[388, 166], [837, 252], [868, 145], [2147, 142], [2214, 238]], "atoms_Å": "Si 0.000 0.000 0.000; H -0.869 -0.982 -0.722; H 0.373 1.042 -0.993; Si -1.243 0.923 1.755; H -0.557 2.104 2.342; H -1.425 -0.090 2.832; H -2.589 1.337 1.278; N 1.464 -0.642 0.648; H 1.431 -1.252 1.448; H 2.210 -0.913 0.028"}}, {"species": "SiH4", "name": "silane", "formula": "H4Si", "smiles": "[SiH4]", "spin": "singlet"}], "run_times": ["search over shapes, conformers and spins, with the learned potential OrbMol-v2, 4 runs (4 to 11 atoms): 10 to 20 s each on 4 vCPUs (AMD EPYC).", "PBE0-D3(BJ) relaxations and vibrations, in the DFT code, 4 runs (4 to 11 atoms): 7 to 45 s each on 4 vCPUs (AMD EPYC).", "single points in four functionals, with PBE0's charges and bond orders, in the DFT code, 5 runs (4 to 15 atoms): 12 to 80 s each on 4 vCPUs (AMD EPYC).", "CCSD(T) in a triple-zeta basis, and MP2 in a quadruple-zeta one, in the DFT code, 2 runs (10 to 11 atoms): 11 to 22 s each on 8 vCPUs (AMD EPYC).", "CCSD(T) in a triple-zeta basis, and MP2 in a quadruple-zeta one, in the DFT code, 2 runs (4 to 5 atoms): 3 to 5 s each on 4 vCPUs (AMD EPYC).", "search for the saddle point, with the learned potential OrbMol-v2 (15 atoms): 251 s on 4 vCPUs (AMD EPYC).", "PBE0-D3(BJ) saddle search and vibrations, in the DFT code (15 atoms): 96 s on 4 vCPUs (AMD EPYC).", "CCSD(T) in a triple-zeta basis, and MP2 in a quadruple-zeta one, in the DFT code (15 atoms): 38 s on 16 vCPUs (AMD EPYC)."]}